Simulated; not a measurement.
{"material": "amorphous Hf₅₇Ta₄₃ oxide", "nominal_atomic_percent": {"Hf": 17.73, "O": 68.9, "Ta": 13.37}, "how_its_cells_were_made": "The learned potential PET-MAD-S 1.6 cooled 6 melts of about 102 atoms (starting temperature 4300 to 4500 K) at 94 to 99 K/ps, with its pressure corrected to DFT's, to 45% of their starting temperature, and then to 300 K in a few ps. VASP, in r²SCAN+rVV10 without spin, then relaxed each glass's atoms and volume at 0 K. Springs kept the hot anions from pairing. So fast a quench leaves more disorder than a real glass has, and the composition may really crystallise or unmix.", "cells": 6, "density": {"method": "The volume that VASP's r²SCAN+rVV10 gave after the learned potential's quench.", "known_error": "It was 4% from the measured density (root mean square) in 45 oxide glasses and dense films.", "g_per_cm3": 8.44}, "thermal_conductivity": {"method": "Calculated by the harmonic theory of Allen and Feldman, in r²SCAN+rVV10 without spin, by our plane-wave PAW DFT code. That relaxed each cell's atoms again at its volume, to 0.003 eV/Å, and found its force constants by perturbation theory, at 500 eV and Γ. They were interpolated to 4×4×4 wavevectors, with the long-ranged forces of the Born charges. A mode's diffusivity sums its couplings to the others by the heat flux, and we gave that sum's delta function a Gaussian's standard deviation of 1 to 1.2 meV, which is four spacings of the lower half of the modes. The modes have Bose–Einstein statistics, and the structure is frozen at every temperature. Anharmonicity, the long free paths of sound waves, any electrons' heat and a film's interfaces are left out.", "known_error": "It usually reads low, and it failed its check on films. For about 55 bulk oxide glasses at room temperature, it gave a median 0.8 of the measured value, and 0.65 to 1.1 for eight in ten. About a quarter of those were measured as diffusivities, which we multiplied by our own heat capacities. For 19 oxide and nitride films the median was 0.8 too, but that range was 0.5 to 1.6, and it predicted the changes between one laboratory's films no better than assuming none. In–Zn and In–Ga–Zn oxides read 0.45 to 0.75, and no oxide of Hf or Zr could be checked. Other temperatures are nearly unchecked, and the cold values can be much lower still, as Si₃N₄'s was at 100 K.", "numerical_tests": "In tests on three to fourteen oxide cells each, other k-points, a higher cutoff or HSE06 moved the value at 300 K by under 2%. Twice the atoms moved Al₂O₃'s by 2%, and SiO₂'s by −1 ± 8%. VASP's force constants, with our own sum, agreed within 3% in two cells.", "cautions": ["Some of these results are doubtful; see the notes after them."], "at_300_k_w_per_m_k": 0.728, "its_standard_error_over_the_cells": 0.01, "by_cell_at_300_k_w_per_m_k": {"1": 0.732, "2": 0.68, "3": 0.73, "4": 0.764, "5": 0.724, "6": 0.74}, "thermal_diffusivity_at_300_k_mm2_per_s": 0.31, "by_temperature_w_per_m_k": {"100 K": 0.364, "150 K": 0.495, "200 K": 0.595, "250 K": 0.672, "300 K": 0.728, "400 K": 0.803, "500 K": 0.845, "600 K": 0.872}, "notes_on_the_results": {"cautions": ["In cell 4, the Bragg reflections are near or over our limit for a glass, so there may be some crystalline order."]}}, "minimum_thermal_conductivity": {"method": "Cahill and Pohl's formula, for comparison, with the speeds of sound from Voigt's averages of VASP's r²SCAN+rVV10 elastic constants. For those a learned potential proposed how the ions follow a strain.", "known_error": "For about 75 oxides and nitrides, the value at 300 K was a median 1.0 times the measured one, and 0.7 to 1.6 for eight in ten. Such cells' Young's moduli average about a fifth under the measured ones, so the speeds are probably a tenth low.", "longitudinal_and_transverse_speeds_km_per_s": [4.27, 2.33], "at_300_k_w_per_m_k": 0.82, "at_high_temperature_w_per_m_k": 0.89}, "thermodynamics": {"method": "Our harmonic sums over the same r²SCAN+rVV10 modes of our DFT code, at constant volume.", "known_error": "They weren't checked against measurements. They leave out anharmonicity, expansion, the glass transition and the configurational entropy.", "heat_capacity_j_per_g_k": {"100 K": 0.121, "150 K": 0.177, "200 K": 0.221, "250 K": 0.254, "300 K": 0.279, "400 K": 0.311, "500 K": 0.33, "600 K": 0.342}, "vibrational_entropy_at_300_k_j_per_k_and_mole_of_atoms": 20.4, "zero_point_energy_mev_per_atom": 69.7}, "vibrations": {"method": "Our sums over the same harmonic r²SCAN+rVV10 modes and Allen–Feldman diffusivities of our DFT code, with the cells pooled. A participation ratio is 1 where all atoms share a mode's energy equally.", "known_error": "They weren't checked against measurements. In four cells of various glasses, VASP's wavenumbers agreed within about 5 cm⁻¹ (root mean square). So small a cell describes the lowest band poorly, and overstates a localised mode's participation ratio.", "columns": ["per cent of the modes", "their mean diffusivity in mm²/s", "per cent of the conductivity at 300 K", "their mean participation ratio at Γ", "per cent of the infrared intensity at Γ, by the Born charges of every cell"], "by_wavenumber_per_cm": {"0 to 50": [2.3, 0.684, 6.6, 0.2, 0.1], "50 to 100": [8.6, 0.424, 15.6, 0.25, 0.6], "100 to 150": [10.0, 0.357, 14.9, 0.28, 1.4], "150 to 200": [9.2, 0.298, 11.2, 0.34, 2.3], "200 to 250": [7.9, 0.237, 7.3, 0.35, 4.5], "250 to 300": [7.0, 0.256, 6.8, 0.35, 8.1], "300 to 350": [6.7, 0.273, 6.5, 0.34, 13.1], "350 to 400": [6.5, 0.277, 6.0, 0.32, 9.2], "400 to 450": [6.5, 0.252, 5.1, 0.29, 9.1], "450 to 500": [6.2, 0.249, 4.5, 0.27, 8.8], "500 to 550": [5.0, 0.244, 3.2, 0.23, 8.0], "550 to 600": [4.3, 0.276, 2.9, 0.22, 7.4], "600 to 650": [4.4, 0.288, 2.7, 0.23, 7.6], "650 to 700": [3.9, 0.299, 2.2, 0.22, 7.1], "700 to 750": [2.7, 0.334, 1.6, 0.22, 4.2], "750 to 800": [2.4, 0.391, 1.4, 0.24, 3.2], "800 to 850": [2.4, 0.279, 0.9, 0.18, 1.7], "850 to 900": [2.3, 0.172, 0.5, 0.14, 1.7], "900 to 950": [1.2, 0.119, 0.2, 0.07, 1.5], "950 to 1000": [0.5, 0.055, 0.0, 0.04, 0.3]}}, "dielectric_response": {"method": "Perturbation theory in r²SCAN+rVV10 by our DFT code, on a shifted 2×2×2 mesh, with the ions' part from the harmonic modes at Γ. One soft mode can dominate that part in a cell, so these are medians over every cell.", "known_error": "These weren't themselves checked against measurements. In 356 oxide cells both constants were a median 2% above those of a method in VASP, whose static constant erred by about 25% against measured oxides. That one was 1.6 to 1.8 times too high for five of nine films with much La or Zr, and only 0.4 to 0.6 of the four highest measured constants, those of Nb₂O₅, SrTa₂O₆, LaLuO₃ and a bismuth borate.", "electronic_dielectric_constant": 4.29, "static_dielectric_constant": 17.6, "mean_born_charges_e": {"Hf": 5.18, "O": -2.44, "Ta": 5.74}}, "run_times": ["r²SCAN+rVV10 relaxation, perturbation theory with a field and Allen–Feldman sums in our DFT code, 6 runs (96 to 103 atoms): 602 to 981 s each on 16 vCPUs (AMD EPYC)."]}